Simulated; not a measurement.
{"formula": "Cs2ZnMnCl6", "space_group": "Fm-3m", "property": "magnetic ground state among collinear orders", "method": {"name": "r²SCAN+U+rVV10 (U = 1.7 eV on Mn)", "program": "dft", "known_error": "On oxides and halides with a U in our tests, it told rightly whether a magnet has a net moment or is an antiferromagnet in 158 of 184, missed measured ordered moments by 0.3 μB on average, and gave an order to 10 of 11 that really have none. Its competing phases and elements may have used any of our builds. Put on one zero, their energies agreed within 0.13 meV per atom in nine of ten, but about one magnetic run in fifty ended in another state."}, "notes": ["The moments are spins alone, and a site's is that within a sphere whose radius is about 0.4 of its atom's shortest bond.", "In our tests on five chlorides and bromides, the gap in r²SCAN with a U was up to 1.5 eV too narrow."], "caution": "Some of these results are doubtful; see the notes after them.", "values": {"magnetic_order": "antiferromagnetic", "kind_of_order_is_decided_in_this_method": true, "net_moment_μB_per_formula_unit": 0.0, "site_moments_μB": {"Mn": [4.49, -4.49]}, "list_of_orders": [{"order": "the ground state's order (spins opposed in 2/3 of the Mn–Mn pairs at 7.11 Å)", "energy_meV_per_magnetic_atom": -7.8}, {"order": "spins opposed in half of the Mn–Mn pairs at 7.11 Å", "energy_meV_per_magnetic_atom": -5.5}, {"order": "parallel spins", "energy_meV_per_magnetic_atom": 0}]}, "structure": {"cell": {"a": 10.056}, "sites": [["Cs", "8c", 0.25, 0.25, 0.25], ["Zn", "4a", 0, 0, 0], ["Mn", "4b", 0.5, 0.5, 0.5], ["Cl", "24e", 0.2466, 0, 0]], "relaxed_in": "r²SCAN+U+rVV10 (U = 1.7 eV on Mn)", "starting_structure": "a calculated one from the Alexandria database"}, "ground_state": {"method": "r²SCAN+U+rVV10", "program": "dft", "energy_above_hull_meV_per_atom": 28}, "notes_on_the_results": {"notes": ["By their coarse meshes of k-points, the list's energies can be several meV off.", "The crystal's relaxation began in space group I4/mmm with 10 atoms in the primitive cell, and ended within 0.03 Å of the higher symmetry of space group Fm-3m.", "Spins are opposed in 2/3 of the Mn–Mn pairs at 7.11 Å and in none at 10.06 Å. The spins form alternating (100) layers, 5.0 Å apart. With its spins parallel, the net moment is 5.00 μB per formula unit, which counts the spin outside the spheres too.", "This is the lowest state found from three collinear starts. The list's distances and energies, per Mn, are from rougher runs with fewer k-points, on the structure relaxed from parallel spins. With the two compared states relaxed and with the full k-points, this state lies 7.9 meV per Mn below parallel spins."]}}